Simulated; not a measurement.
{"formula": "ScRuAl", "space_group": "I4mm", "property": "electric field gradients and quadrupole couplings", "method": {"name": "r²SCAN", "program": "dft", "known_error": "In our tests on 74 crystals, 83 quadrupole couplings of various elements lay typically 10% from the measured ones, and within 25% four times in five, though small ones can be far off."}, "notes": ["The gradients are for atoms at rest. Vzz is the tensor's principal value of largest size. A coupling is the size of eQVzz/h, for the isotope's tabulated quadrupole moment Q (Stone, IAEA, INDC(NDS)-0833, 2021)."], "caution": "Some of these results are doubtful; see the notes after them.", "structure": {"cell": {"a": 3.202, "c": 9.572}, "sites": [["Sc", "2a", 0, 0, 0], ["Ru", "2a", 0, 0, 0.3328], ["Al", "2a", 0, 0, 0.7034]], "relaxed_in": "r²SCAN", "starting_structure": "a calculated one from the Open Quantum Materials Database"}, "values": {"sites": {"Sc": {"Vzz_1e21_V_per_m2": -1.29, "asymmetry": 0.0, "isotope": "45Sc", "quadrupole_coupling_size_MHz": 6.84, "highest_NQR_line_MHz": 1.47}, "Ru": {"Vzz_1e21_V_per_m2": -3.72, "asymmetry": 0.0, "isotope": "101Ru", "quadrupole_coupling_size_MHz": 41.4, "highest_NQR_line_MHz": 12.4}, "Al": {"Vzz_1e21_V_per_m2": -0.38, "asymmetry": 0.0, "Vzz_axis": "along c (towards a neighbouring Sc)", "isotope": "27Al", "quadrupole_coupling_size_MHz": 1.35, "highest_NQR_line_MHz": 0.404}}}, "ground_state": {"method": "r²SCAN", "program": "dft", "energy_above_hull_meV_per_atom": 3, "magnetic_order": "none"}, "notes_on_the_results": {"notes": ["By Löwdin's projections, Al's p orbital along the axis of Vzz holds 0.89 electrons, and the two across it 0.75 each on average. These counts move charge from anions to cations, so they compare only between sites with like neighbours, and to about 0.03 electron. In our tests an imbalance of under 0.2 electron followed the gradient poorly.", "At Sc and Ru, a coarser mesh of k-points may change the gradient by up to a quarter, or by 0.04 × 10²¹ V/m² where it is small.", "The remaining notes are on the crystal's structure and ground state.", "The ground state's bands, in r²SCAN, touch or overlap only slightly, and that functional can close a real gap."]}, "run_times": {"this_property": ["r²SCAN single point with electric field gradients (3 atoms, 21,600 k-points): 8 s on 16 vCPUs (AMD EPYC).", "r²SCAN single point with electric field gradients (3 atoms, 7,776 k-points): 21 s on 4 vCPUs (AMD EPYC).", "r²SCAN single point (3 atoms, 4,608 k-points): 16 s on 4 vCPUs (AMD EPYC).", "Together these used 4.6 vCPU-minutes."]}}